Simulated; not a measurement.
{"formula": "Fe2VSn", "space_group": "Fm-3m", "property": "relaxed structure and ground state", "method": {"name": "optB88-vdW", "program": "VASP 6.6.1", "in_general": "The crystal is relaxed with density functional theory in VASP, a plane-wave PAW code, using optB88-vdW, a nonlocal van der Waals functional, with spin. DFT starts from a learned potential's guess (PET-MAD or PET-OMat) where that lies near the starting structure, and from the starting structure too where the guess goes far. A few collinear magnetic orders are tried wherever a moment survives, and the relaxation keeps the starting symmetry unless such an order lowers it. All this is at 0 K, for perfectly ordered crystals, without zero-point energy, spin–orbit coupling or a Hubbard U. VASP gives the energies, forces and stresses, and our own optimiser moves the atoms and the cell, with the stress corrected for the finite cutoff.", "caveats": ["This functional's exchange is a GGA's, which makes a magnetic insulator's gap far too narrow, or closes it. In our test rev-vdW-DF2 gave NiCl₂ 1.0 eV, where HSE06 gave 4.2."]}, "notes": ["This functional's exchange is a GGA's, which makes a magnetic insulator's gap far too narrow, or closes it. In our test rev-vdW-DF2 gave NiCl₂ 1.0 eV, where HSE06 gave 4.2."], "values": {"volume_Å3_per_atom": 13.51, "density_g_per_cm3": 8.64, "formation_energy_eV_per_atom": -0.024, "band_gap_eV": 0.0, "magnetic_order": "antiferromagnetic", "net_spin_moment_μB_per_formula_unit": 0.0, "largest_atomic_spin_moment_μB": 1.4}, "structure": {"cell": {"a": 6.002}, "sites": [["Fe", "8c", 0.25, 0.25, 0.25], ["V", "4a", 0, 0, 0], ["Sn", "4b", 0.5, 0.5, 0.5]], "relaxed_in": "optB88-vdW", "starting_structure": "a measured one from the Crystallography Open Database", "before_relaxation": {"space_group": "Fm-3m", "cell": {"a": 5.959}, "sites": [["Fe", "8c", 0.25, 0.25, 0.25], ["V", "4a", 0, 0, 0], ["Sn", "4b", 0.5, 0.5, 0.5]]}}, "measured": ["Measured at an unlisted temperature: a = 5.959 Å (Buschow et al., Journal of Magnetism and Magnetic Materials 38, 1, 1983; COD 1523356). The relaxed volume is 2.2% larger."], "notes_on_the_results": {"notes": ["Relaxed Fe₂VSn: space group Fm-3m, 4 atoms in the primitive cell, 13.51 Å³ per atom, 8.64 g/cm³", "Neighbours: Fe has 4 Sn at 2.60 Å, 4 V at 2.60 Å and 6 Fe at 3.00 Å. V has 8 Fe at 2.60 Å and 6 Sn at 3.00 Å. Sn has 8 Fe at 2.60 Å and 6 V at 3.00 Å.", "Formation energy: −0.024 eV per atom, from ferromagnetic bcc Fe (space group Im-3m), bcc V (space group Im-3m) and grey Sn (space group Fd-3m).", "Magnetism: antiferromagnetic, with no net moment. Spins are opposed in 1/3 of the Fe–Fe pairs at 3.00 Å and in 2/3 at 4.24 Å. The spins form alternating (100) layers, 3.0 Å apart. The moments within atomic spheres, whose radii are about 0.4 of each atom's shortest bond and so grow with it, are Fe ±1.40 μB.", "This is the lowest state found from 13 collinear starts. On the structure relaxed from parallel spins, rougher runs with fewer k-points give the states these energies in meV per Fe, by the share of pairs that are opposed: this order (1/3 of Fe–Fe at 2.98 Å), −57; Fe opposed to V (all of Fe–V at 2.58 Å and none of Fe–Fe at 2.98 Å) (0.7 μB on Fe and 0.3 μB on V), 0; 2/3 of Fe–Fe at 2.98 Å (1.0 μB on Fe), +0.2. With each relaxed and with the full k-points, this state lies 75 meV per Fe below the state that parallel spins led to. Some spins of a parallel start turned over by themselves, so there is no relaxed parallel state to compare with. The list leaves out further states, from +7.6 up.", "This order strains the crystal by up to 2.9%, which is averaged out in the structure above.", "Band gap (optB88-vdW): none, so it is a metal. The density of states at the Fermi level, averaged over about 0.1 eV, is 0.50 per eV per atom."]}, "run_times": {"this_calculation": ["VASP, optB88-vdW single point, 19 runs: from 22 s (4 atoms, 432 k-points, light settings) to 4.1 min (8 atoms, 567 k-points, spin-polarised) on 16 vCPUs, summing to 29 min.", "The learned potential PET-OMat, finite-difference Hessian to precondition DFT's relaxation, 6 runs: from 6 s (4 atoms) to 8 s (8 atoms) on 4 vCPUs (Intel Xeon), summing to 40 s.", "VASP, optB88-vdW relaxation, 6 runs (spin-polarised): from 2.6 min (4 atoms, 7×7×7 k-mesh, 3 steps) to 22 min (8 atoms, 150 k-points, 8 steps) on 16 vCPUs, summing to 69 min.", "VASP, optB88-vdW single point with band energies (8 atoms, 567 k-points, bands at 123 k-points, spin-polarised): 5.5 min on 16 vCPUs (AMD EPYC).", "Together these used 28 vCPU-hours."]}}